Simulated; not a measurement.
{"formula": "PbTe", "space_group": "Fm-3m", "property": "band gap", "method": {"name": "HSE06, without phonons or spin–orbit coupling, but for the values that name the coupling", "program": "dft", "known_error": "In our tests on 56 compounds of Tl, Pb or Bi, HSE06 without spin–orbit coupling missed the measured gap by 0.5 eV on average, and was usually too wide."}, "notes": ["The change that spin–orbit coupling makes to the gap is from HSE06 made self-consistent with it.", "The gap with the coupling is the one to compare with measurement.", "In our tests on 16 gaps under 4 eV, HSE06 with the coupling was 0.2 eV narrower than measured on average, and it can be 1 eV narrower in an ionic crystal.", "The remaining notes are on the crystal's structure and ground state.", "The ground state's two gaps alone don't show whether spin–orbit coupling has inverted the bands."], "caution": "Some of these results are doubtful; see the notes after them.", "structure": {"cell": {"a": 6.492}, "sites": [["Pb", "4a", 0, 0, 0], ["Te", "4b", 0.5, 0.5, 0.5]], "relaxed_in": "r²SCAN+rVV10", "starting_structure": "a calculated one from the Materials Project"}, "values": {"band_gap_eV": 1.15, "gap_type": "direct", "valence_top_at": "L", "conduction_bottom_at": "L", "least_direct_gap_eV": 1.15, "band_gap_with_spin_orbit_eV": 0.19, "least_direct_gap_with_spin_orbit_eV": 0.19}, "measured": ["The measured band gap is 0.19 eV, at 4 K, taken here to be of the form with space group Fm-3m (quoted by Romero et al., arXiv:0808.3152, 2008).", "A measured gap includes the effects of vibrations and of spin–orbit coupling, which usually narrow it, and an optical one is lower again by the exciton's binding. Where the gap is indirect, a value that isn't said to be direct or indirect may be the lowest direct gap.", "Measured: band gap 0.19 eV (rock salt, 4 K, earlier experiment).", "Measured: band gap 0.29 eV (NaCl type, at L).", "Measured: smallest direct gap 0.32 eV (rocksalt, 300 K, direct)."], "ground_state": {"method": "r²SCAN+rVV10", "program": "dft", "energy_above_hull_meV_per_atom": 0, "band_gap_eV": 1.02, "band_gap_with_spin_orbit_eV": 0.09, "magnetic_order": "none"}, "notes_on_the_results": {"notes": ["In so narrow a gap the coupling may have inverted the bands, which this calculation doesn't check.", "The remaining notes are on the crystal's structure and ground state.", "The crystal's relaxation moved far from the starting structure.", "The crystal's relaxation began in space group Pnma with 8 atoms in the primitive cell, and ended within 0.03 Å of the higher symmetry of space group Fm-3m."]}, "run_times": {"this_property": ["HSE06 single point with band energies (2 atoms, 6×6×6 k-mesh, bands at 1 k-point): 7 s on 16 vCPUs (AMD EPYC).", "HSE06+SOC single point (2 atoms, 6×6×6 k-mesh): 20 s on 16 vCPUs (AMD EPYC).", "HSE06+SOC single point with band energies, 4 runs (2 atoms, 6×6×6 k-mesh): from 39 s (bands at 3 k-points) to 75 s (bands at 7 k-points) on 16 vCPUs (AMD EPYC), summing to 3.3 min.", "Together these used 61 vCPU-minutes."]}}